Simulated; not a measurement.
{"series": "A molecule breaks one of a surface atom's bonds (the proton's relay: none; the surface: Ge(111), with one H on each top Ge atom; the site: 1; the bond: to *Ge (a back bond); the atom's end groups: Br₃; the atom's bonds to the solid: 1; the added atom: Si)", "what_changes": "the etchant", "about": "These values are gathered from the members' own records, and the series may have further members that aren't given here. A pair of members is compared in the methods that have both. The methods disagree on it if two put it in opposite orders, each by more than any stated margin, and it's otherwise too close to tell if one is within that margin. Signs are counted likewise. A percentage is null where the mean size is within the margin. Agreement between methods doesn't show that they're right.", "quantities": [{"quantity": "the barrier from the lowest earlier minimum on the surface to the saddle, in eV", "methods_and_checks": [{"for": ["Br₂", "HBr"], "about": "Plane-wave PAW DFT on slabs in VASP 6.6.1, with no zero-point terms. A learned potential proposed the structures, r²SCAN+rVV10 converged them, and any other method is a single point on those. Where 17 saddles from the same search were set against experiments, mostly for small molecules on silicon and metals, r²SCAN+rVV10's energy from the gas was off by 0.38 eV on average (70% of their mean size), and too low in 16. Against seven measured activation energies of eliminations from silanes, halodisilanes and germanes in the gas, r²SCAN+rVV10 with zero-point terms was off by 0.18 eV on average (8%), and missed our mark on the changes between like reactions (0.28 eV off, or about 100% of their mean size). On those molecules ωB97M-V (7%) and CCSD(T) (5%) met our marks. The highest step of one atom's removal didn't predict the measured activation energies of eight whole etches of Si and SiO₂, and missed our mark. Three of those, all by halogens or their atoms, had a stage for which no path to a stable product was found, and the other five were off by 0.8 eV on average (about 80%). These checks, and any counts of repeated searches, are from calculations in our DFT code, another code. The quickest 26 of 28 steps that were searched afresh in both codes had the same sort of outcome, though in one a search found only a part of the path. Their r²SCAN+rVV10 barriers and other energies differed by a mean 0.018 eV (under 2%), and by at most 0.05 eV but for two reaction energies (0.13 and 0.28 eV), whose searches probably found different products. The other 2 weren't compared. RPBE has no dispersion term, so can put a state that dispersion binds, as it does a large adsorbed molecule, far too high. The methods' agreement is therefore also counted without it."}, {"for": ["HCl", "HF", "H₂O"], "about": "Plane-wave PAW DFT on slabs in VASP 6.6.1, with no zero-point terms. A learned potential proposed the structures, r²SCAN+rVV10 converged them, and any other method is a single point on those. Where 17 saddles from the same search were set against experiments, mostly for small molecules on silicon and metals, r²SCAN+rVV10's energy from the gas was off by 0.38 eV on average (70% of their mean size), and too low in 16. Against seven measured activation energies of eliminations from silanes, halodisilanes and germanes in the gas, r²SCAN+rVV10 with zero-point terms was off by 0.18 eV on average (8%), and missed our mark on the changes between like reactions (0.28 eV off, or about 100% of their mean size). On those molecules ωB97M-V (7%) and CCSD(T) (5%) met our marks. The highest step of one atom's removal didn't predict the measured activation energies of eight whole etches of Si and SiO₂, and missed our mark. Three of those, all by halogens or their atoms, had a stage for which no path to a stable product was found, and the other five were off by 0.8 eV on average (about 80%). These checks, and any counts of repeated searches, are from calculations in our DFT code, another code. The quickest 26 of 28 steps that were searched afresh in both codes had the same sort of outcome, though in one a search found only a part of the path. Their r²SCAN+rVV10 barriers and other energies differed by a mean 0.018 eV (under 2%), and by at most 0.05 eV but for two reaction energies (0.13 and 0.28 eV), whose searches probably found different products. The other 2 weren't compared. RPBE has no dispersion term, so can put a state that dispersion binds, as it does a large adsorbed molecule, far too high. The methods' agreement is therefore also counted without it. A value “on a cluster” is a hybrid's on the slab, corrected to the named method on a cluster that is cut from it, and so isn't independent of that hybrid's."}], "members": [{"member": "Br₂", "note": "No path was found. A search for the etchant's first reaction there has a record of its own."}, {"member": "HBr", "note": "No path was found."}, {"member": "HCl", "r²SCAN+rVV10": 2.05, "HSE06-D3(BJ)": 2.22, "rev-vdW-DF2": 1.88, "RPBE": 2.05, "ωB97M-V on a cluster": 2.4}, {"member": "HF", "r²SCAN+rVV10": 1.84, "HSE06-D3(BJ)": 2.07, "rev-vdW-DF2": 1.77, "RPBE": 1.87, "ωB97M-V on a cluster": 2.11}, {"member": "H₂O", "r²SCAN+rVV10": 1.65, "HSE06-D3(BJ)": 1.83, "rev-vdW-DF2": 1.57, "RPBE": 1.51, "ωB97M-V on a cluster": 1.86}], "agreement": {"margin": 0.03, "all methods but RPBE and ωB97M-V on a cluster": {"on_each_member's_sign": {"agree": 3, "disagree": 0}, "on_each_pair's_order": {"agree": 3, "disagree": 0}}, "all methods": {"on_each_member's_sign": {"agree": 3, "disagree": 0}, "on_each_pair's_order": {"agree": 3, "disagree": 0}}, "HSE06-D3(BJ) against r²SCAN+rVV10": {"on_each_member's_sign": {"agree": 3, "disagree": 0}, "on_each_pair's_order": {"agree": 3, "disagree": 0}, "mean_difference": 0.193, "mean_absolute_difference_as_percent_of_the_mean_size": 10.5, "mean_absolute_difference_in_changes_between_members_as_percent_of_their_mean_size": 15.0}, "rev-vdW-DF2 against r²SCAN+rVV10": {"on_each_member's_sign": {"agree": 3, "disagree": 0}, "on_each_pair's_order": {"agree": 3, "disagree": 0}, "mean_difference": -0.107, "mean_absolute_difference_as_percent_of_the_mean_size": 5.8, "mean_absolute_difference_in_changes_between_members_as_percent_of_their_mean_size": 25.0}, "RPBE against r²SCAN+rVV10": {"on_each_member's_sign": {"agree": 3, "disagree": 0}, "on_each_pair's_order": {"agree": 3, "disagree": 0}, "mean_difference": -0.0367, "mean_absolute_difference_as_percent_of_the_mean_size": 3.1, "mean_absolute_difference_in_changes_between_members_as_percent_of_their_mean_size": 42.5}, "ωB97M-V on a cluster against r²SCAN+rVV10": {"on_each_member's_sign": {"agree": 3, "disagree": 0}, "on_each_pair's_order": {"agree": 3, "disagree": 0}, "mean_difference": 0.277, "mean_absolute_difference_as_percent_of_the_mean_size": 15.0, "mean_absolute_difference_in_changes_between_members_as_percent_of_their_mean_size": 35.0}}}, {"quantity": "the largest rise on the whole way from the reactants to the products, any desorption included, in eV", "methods_and_checks": [{"for": ["Br₂", "HBr"], "about": "Plane-wave PAW DFT on slabs in VASP 6.6.1, with no zero-point terms. A learned potential proposed the structures, r²SCAN+rVV10 converged them, and any other method is a single point on those. Where 17 saddles from the same search were set against experiments, mostly for small molecules on silicon and metals, r²SCAN+rVV10's energy from the gas was off by 0.38 eV on average (70% of their mean size), and too low in 16. Against seven measured activation energies of eliminations from silanes, halodisilanes and germanes in the gas, r²SCAN+rVV10 with zero-point terms was off by 0.18 eV on average (8%), and missed our mark on the changes between like reactions (0.28 eV off, or about 100% of their mean size). On those molecules ωB97M-V (7%) and CCSD(T) (5%) met our marks. The highest step of one atom's removal didn't predict the measured activation energies of eight whole etches of Si and SiO₂, and missed our mark. Three of those, all by halogens or their atoms, had a stage for which no path to a stable product was found, and the other five were off by 0.8 eV on average (about 80%). These checks, and any counts of repeated searches, are from calculations in our DFT code, another code. The quickest 26 of 28 steps that were searched afresh in both codes had the same sort of outcome, though in one a search found only a part of the path. Their r²SCAN+rVV10 barriers and other energies differed by a mean 0.018 eV (under 2%), and by at most 0.05 eV but for two reaction energies (0.13 and 0.28 eV), whose searches probably found different products. The other 2 weren't compared. RPBE has no dispersion term, so can put a state that dispersion binds, as it does a large adsorbed molecule, far too high. The methods' agreement is therefore also counted without it."}, {"for": ["HCl", "HF", "H₂O"], "about": "Plane-wave PAW DFT on slabs in VASP 6.6.1, with no zero-point terms. A learned potential proposed the structures, r²SCAN+rVV10 converged them, and any other method is a single point on those. Where 17 saddles from the same search were set against experiments, mostly for small molecules on silicon and metals, r²SCAN+rVV10's energy from the gas was off by 0.38 eV on average (70% of their mean size), and too low in 16. Against seven measured activation energies of eliminations from silanes, halodisilanes and germanes in the gas, r²SCAN+rVV10 with zero-point terms was off by 0.18 eV on average (8%), and missed our mark on the changes between like reactions (0.28 eV off, or about 100% of their mean size). On those molecules ωB97M-V (7%) and CCSD(T) (5%) met our marks. The highest step of one atom's removal didn't predict the measured activation energies of eight whole etches of Si and SiO₂, and missed our mark. Three of those, all by halogens or their atoms, had a stage for which no path to a stable product was found, and the other five were off by 0.8 eV on average (about 80%). These checks, and any counts of repeated searches, are from calculations in our DFT code, another code. The quickest 26 of 28 steps that were searched afresh in both codes had the same sort of outcome, though in one a search found only a part of the path. Their r²SCAN+rVV10 barriers and other energies differed by a mean 0.018 eV (under 2%), and by at most 0.05 eV but for two reaction energies (0.13 and 0.28 eV), whose searches probably found different products. The other 2 weren't compared. RPBE has no dispersion term, so can put a state that dispersion binds, as it does a large adsorbed molecule, far too high. The methods' agreement is therefore also counted without it. A value “on a cluster” is a hybrid's on the slab, corrected to the named method on a cluster that is cut from it, and so isn't independent of that hybrid's."}], "members": [{"member": "Br₂", "note": "No path was found. A search for the etchant's first reaction there has a record of its own."}, {"member": "HBr", "note": "No path was found."}, {"member": "HCl", "r²SCAN+rVV10": 2.05, "HSE06-D3(BJ)": 2.22, "rev-vdW-DF2": 1.88, "RPBE": 2.14, "ωB97M-V on a cluster": 2.4}, {"member": "HF", "r²SCAN+rVV10": 1.84, "HSE06-D3(BJ)": 2.07, "rev-vdW-DF2": 1.77, "RPBE": 1.87, "ωB97M-V on a cluster": 2.11}, {"member": "H₂O", "r²SCAN+rVV10": 1.65, "HSE06-D3(BJ)": 1.83, "rev-vdW-DF2": 1.57, "RPBE": 1.58, "ωB97M-V on a cluster": 1.86}], "agreement": {"margin": 0.03, "all methods but RPBE and ωB97M-V on a cluster": {"on_each_member's_sign": {"agree": 3, "disagree": 0}, "on_each_pair's_order": {"agree": 3, "disagree": 0}}, "all methods": {"on_each_member's_sign": {"agree": 3, "disagree": 0}, "on_each_pair's_order": {"agree": 3, "disagree": 0}}, "HSE06-D3(BJ) against r²SCAN+rVV10": {"on_each_member's_sign": {"agree": 3, "disagree": 0}, "on_each_pair's_order": {"agree": 3, "disagree": 0}, "mean_difference": 0.193, "mean_absolute_difference_as_percent_of_the_mean_size": 10.5, "mean_absolute_difference_in_changes_between_members_as_percent_of_their_mean_size": 15.0}, "rev-vdW-DF2 against r²SCAN+rVV10": {"on_each_member's_sign": {"agree": 3, "disagree": 0}, "on_each_pair's_order": {"agree": 3, "disagree": 0}, "mean_difference": -0.107, "mean_absolute_difference_as_percent_of_the_mean_size": 5.8, "mean_absolute_difference_in_changes_between_members_as_percent_of_their_mean_size": 25.0}, "RPBE against r²SCAN+rVV10": {"on_each_member's_sign": {"agree": 3, "disagree": 0}, "on_each_pair's_order": {"agree": 3, "disagree": 0}, "mean_difference": 0.0167, "mean_absolute_difference_as_percent_of_the_mean_size": 3.4, "mean_absolute_difference_in_changes_between_members_as_percent_of_their_mean_size": 40.0}, "ωB97M-V on a cluster against r²SCAN+rVV10": {"on_each_member's_sign": {"agree": 3, "disagree": 0}, "on_each_pair's_order": {"agree": 3, "disagree": 0}, "mean_difference": 0.277, "mean_absolute_difference_as_percent_of_the_mean_size": 15.0, "mean_absolute_difference_in_changes_between_members_as_percent_of_their_mean_size": 35.0}}}, {"quantity": "the saddle's energy from the gas, in eV", "methods_and_checks": [{"for": ["Br₂", "HBr"], "about": "Plane-wave PAW DFT on slabs in VASP 6.6.1, with no zero-point terms. A learned potential proposed the structures, r²SCAN+rVV10 converged them, and any other method is a single point on those. Where 17 saddles from the same search were set against experiments, mostly for small molecules on silicon and metals, r²SCAN+rVV10's energy from the gas was off by 0.38 eV on average (70% of their mean size), and too low in 16. Against seven measured activation energies of eliminations from silanes, halodisilanes and germanes in the gas, r²SCAN+rVV10 with zero-point terms was off by 0.18 eV on average (8%), and missed our mark on the changes between like reactions (0.28 eV off, or about 100% of their mean size). On those molecules ωB97M-V (7%) and CCSD(T) (5%) met our marks. The highest step of one atom's removal didn't predict the measured activation energies of eight whole etches of Si and SiO₂, and missed our mark. Three of those, all by halogens or their atoms, had a stage for which no path to a stable product was found, and the other five were off by 0.8 eV on average (about 80%). These checks, and any counts of repeated searches, are from calculations in our DFT code, another code. The quickest 26 of 28 steps that were searched afresh in both codes had the same sort of outcome, though in one a search found only a part of the path. Their r²SCAN+rVV10 barriers and other energies differed by a mean 0.018 eV (under 2%), and by at most 0.05 eV but for two reaction energies (0.13 and 0.28 eV), whose searches probably found different products. The other 2 weren't compared. RPBE has no dispersion term, so can put a state that dispersion binds, as it does a large adsorbed molecule, far too high. The methods' agreement is therefore also counted without it."}, {"for": ["HCl", "HF", "H₂O"], "about": "Plane-wave PAW DFT on slabs in VASP 6.6.1, with no zero-point terms. A learned potential proposed the structures, r²SCAN+rVV10 converged them, and any other method is a single point on those. Where 17 saddles from the same search were set against experiments, mostly for small molecules on silicon and metals, r²SCAN+rVV10's energy from the gas was off by 0.38 eV on average (70% of their mean size), and too low in 16. Against seven measured activation energies of eliminations from silanes, halodisilanes and germanes in the gas, r²SCAN+rVV10 with zero-point terms was off by 0.18 eV on average (8%), and missed our mark on the changes between like reactions (0.28 eV off, or about 100% of their mean size). On those molecules ωB97M-V (7%) and CCSD(T) (5%) met our marks. The highest step of one atom's removal didn't predict the measured activation energies of eight whole etches of Si and SiO₂, and missed our mark. Three of those, all by halogens or their atoms, had a stage for which no path to a stable product was found, and the other five were off by 0.8 eV on average (about 80%). These checks, and any counts of repeated searches, are from calculations in our DFT code, another code. The quickest 26 of 28 steps that were searched afresh in both codes had the same sort of outcome, though in one a search found only a part of the path. Their r²SCAN+rVV10 barriers and other energies differed by a mean 0.018 eV (under 2%), and by at most 0.05 eV but for two reaction energies (0.13 and 0.28 eV), whose searches probably found different products. The other 2 weren't compared. RPBE has no dispersion term, so can put a state that dispersion binds, as it does a large adsorbed molecule, far too high. The methods' agreement is therefore also counted without it. A value “on a cluster” is a hybrid's on the slab, corrected to the named method on a cluster that is cut from it, and so isn't independent of that hybrid's."}], "members": [{"member": "Br₂", "note": "No path was found. A search for the etchant's first reaction there has a record of its own."}, {"member": "HBr", "note": "No path was found."}, {"member": "HCl", "r²SCAN+rVV10": 1.84, "HSE06-D3(BJ)": 1.97, "rev-vdW-DF2": 1.68, "RPBE": 2.14, "ωB97M-V on a cluster": 2.17}, {"member": "HF", "r²SCAN+rVV10": 1.6, "HSE06-D3(BJ)": 1.87, "rev-vdW-DF2": 1.56, "RPBE": 1.86, "ωB97M-V on a cluster": 1.92}, {"member": "H₂O", "r²SCAN+rVV10": 1.42, "HSE06-D3(BJ)": 1.63, "rev-vdW-DF2": 1.37, "RPBE": 1.58, "ωB97M-V on a cluster": 1.66}], "agreement": {"margin": 0.03, "all methods but RPBE and ωB97M-V on a cluster": {"on_each_member's_sign": {"agree": 3, "disagree": 0}, "on_each_pair's_order": {"agree": 3, "disagree": 0}}, "all methods": {"on_each_member's_sign": {"agree": 3, "disagree": 0}, "on_each_pair's_order": {"agree": 3, "disagree": 0}}, "HSE06-D3(BJ) against r²SCAN+rVV10": {"on_each_member's_sign": {"agree": 3, "disagree": 0}, "on_each_pair's_order": {"agree": 3, "disagree": 0}, "mean_difference": 0.203, "mean_absolute_difference_as_percent_of_the_mean_size": 12.6, "mean_absolute_difference_in_changes_between_members_as_percent_of_their_mean_size": 33.3}, "rev-vdW-DF2 against r²SCAN+rVV10": {"on_each_member's_sign": {"agree": 3, "disagree": 0}, "on_each_pair's_order": {"agree": 3, "disagree": 0}, "mean_difference": -0.0833, "mean_absolute_difference_as_percent_of_the_mean_size": 5.1, "mean_absolute_difference_in_changes_between_members_as_percent_of_their_mean_size": 28.6}, "RPBE against r²SCAN+rVV10": {"on_each_member's_sign": {"agree": 3, "disagree": 0}, "on_each_pair's_order": {"agree": 3, "disagree": 0}, "mean_difference": 0.24, "mean_absolute_difference_as_percent_of_the_mean_size": 14.8, "mean_absolute_difference_in_changes_between_members_as_percent_of_their_mean_size": 33.3}, "ωB97M-V on a cluster against r²SCAN+rVV10": {"on_each_member's_sign": {"agree": 3, "disagree": 0}, "on_each_pair's_order": {"agree": 3, "disagree": 0}, "mean_difference": 0.297, "mean_absolute_difference_as_percent_of_the_mean_size": 18.3, "mean_absolute_difference_in_changes_between_members_as_percent_of_their_mean_size": 21.4}}}, {"quantity": "the reaction energy, in eV", "methods_and_checks": [{"for": ["Br₂", "HBr"], "about": "Plane-wave PAW DFT on slabs in VASP 6.6.1, with no zero-point terms. A learned potential proposed the structures, r²SCAN+rVV10 converged them, and any other method is a single point on those. Where 17 saddles from the same search were set against experiments, mostly for small molecules on silicon and metals, r²SCAN+rVV10's energy from the gas was off by 0.38 eV on average (70% of their mean size), and too low in 16. Against seven measured activation energies of eliminations from silanes, halodisilanes and germanes in the gas, r²SCAN+rVV10 with zero-point terms was off by 0.18 eV on average (8%), and missed our mark on the changes between like reactions (0.28 eV off, or about 100% of their mean size). On those molecules ωB97M-V (7%) and CCSD(T) (5%) met our marks. The highest step of one atom's removal didn't predict the measured activation energies of eight whole etches of Si and SiO₂, and missed our mark. Three of those, all by halogens or their atoms, had a stage for which no path to a stable product was found, and the other five were off by 0.8 eV on average (about 80%). These checks, and any counts of repeated searches, are from calculations in our DFT code, another code. The quickest 26 of 28 steps that were searched afresh in both codes had the same sort of outcome, though in one a search found only a part of the path. Their r²SCAN+rVV10 barriers and other energies differed by a mean 0.018 eV (under 2%), and by at most 0.05 eV but for two reaction energies (0.13 and 0.28 eV), whose searches probably found different products. The other 2 weren't compared. RPBE has no dispersion term, so can put a state that dispersion binds, as it does a large adsorbed molecule, far too high. The methods' agreement is therefore also counted without it."}, {"for": ["HCl", "HF", "H₂O"], "about": "Plane-wave PAW DFT on slabs in VASP 6.6.1, with no zero-point terms. A learned potential proposed the structures, r²SCAN+rVV10 converged them, and any other method is a single point on those. Where 17 saddles from the same search were set against experiments, mostly for small molecules on silicon and metals, r²SCAN+rVV10's energy from the gas was off by 0.38 eV on average (70% of their mean size), and too low in 16. Against seven measured activation energies of eliminations from silanes, halodisilanes and germanes in the gas, r²SCAN+rVV10 with zero-point terms was off by 0.18 eV on average (8%), and missed our mark on the changes between like reactions (0.28 eV off, or about 100% of their mean size). On those molecules ωB97M-V (7%) and CCSD(T) (5%) met our marks. The highest step of one atom's removal didn't predict the measured activation energies of eight whole etches of Si and SiO₂, and missed our mark. Three of those, all by halogens or their atoms, had a stage for which no path to a stable product was found, and the other five were off by 0.8 eV on average (about 80%). These checks, and any counts of repeated searches, are from calculations in our DFT code, another code. The quickest 26 of 28 steps that were searched afresh in both codes had the same sort of outcome, though in one a search found only a part of the path. Their r²SCAN+rVV10 barriers and other energies differed by a mean 0.018 eV (under 2%), and by at most 0.05 eV but for two reaction energies (0.13 and 0.28 eV), whose searches probably found different products. The other 2 weren't compared. RPBE has no dispersion term, so can put a state that dispersion binds, as it does a large adsorbed molecule, far too high. The methods' agreement is therefore also counted without it. A value “on a cluster” is a hybrid's on the slab, corrected to the named method on a cluster that is cut from it, and so isn't independent of that hybrid's."}], "members": [{"member": "Br₂", "note": "Its own record lists a doubt. A search for the etchant's first reaction there has a record of its own.", "r²SCAN+rVV10": -2.2, "HSE06-D3(BJ)": -1.88, "rev-vdW-DF2": -1.91, "RPBE": -2.45}, {"member": "HBr", "r²SCAN+rVV10": -0.2, "HSE06-D3(BJ)": 0.14, "rev-vdW-DF2": -0.07, "RPBE": -0.78}, {"member": "HCl", "r²SCAN+rVV10": -0.24, "HSE06-D3(BJ)": 0.14, "rev-vdW-DF2": -0.08, "RPBE": -0.8, "ωB97M-V on a cluster": -0.05}, {"member": "HF", "r²SCAN+rVV10": -0.74, "HSE06-D3(BJ)": -0.25, "rev-vdW-DF2": -0.51, "RPBE": -1.24, "ωB97M-V on a cluster": -0.54}, {"member": "H₂O", "r²SCAN+rVV10": -0.38, "HSE06-D3(BJ)": 0.06, "rev-vdW-DF2": -0.17, "RPBE": -0.86, "ωB97M-V on a cluster": -0.2}], "agreement": {"margin": 0.03, "all methods but RPBE and ωB97M-V on a cluster": {"on_each_member's_sign": {"agree": 2, "disagree": 3}, "on_each_pair's_order": {"agree": 9, "disagree": 0, "too_close_to_tell": 1}}, "all methods": {"on_each_member's_sign": {"agree": 2, "disagree": 3}, "on_each_pair's_order": {"agree": 9, "disagree": 0, "too_close_to_tell": 1}}, "HSE06-D3(BJ) against r²SCAN+rVV10": {"on_each_member's_sign": {"agree": 2, "disagree": 3}, "on_each_pair's_order": {"agree": 9, "disagree": 0, "too_close_to_tell": 1}, "mean_difference": 0.394, "mean_absolute_difference_as_percent_of_the_mean_size": 52.4, "mean_absolute_difference_in_changes_between_members_as_percent_of_their_mean_size": 9.8}, "rev-vdW-DF2 against r²SCAN+rVV10": {"on_each_member's_sign": {"agree": 5, "disagree": 0}, "on_each_pair's_order": {"agree": 9, "disagree": 0, "too_close_to_tell": 1}, "mean_difference": 0.204, "mean_absolute_difference_as_percent_of_the_mean_size": 27.1, "mean_absolute_difference_in_changes_between_members_as_percent_of_their_mean_size": 8.7}, "RPBE against r²SCAN+rVV10": {"on_each_member's_sign": {"agree": 5, "disagree": 0}, "on_each_pair's_order": {"agree": 9, "disagree": 0, "too_close_to_tell": 1}, "mean_difference": -0.474, "mean_absolute_difference_as_percent_of_the_mean_size": 63.0, "mean_absolute_difference_in_changes_between_members_as_percent_of_their_mean_size": 16.4}, "ωB97M-V on a cluster against r²SCAN+rVV10": {"on_each_member's_sign": {"agree": 3, "disagree": 0}, "on_each_pair's_order": {"agree": 3, "disagree": 0}, "mean_difference": 0.19, "mean_absolute_difference_as_percent_of_the_mean_size": 41.9, "mean_absolute_difference_in_changes_between_members_as_percent_of_their_mean_size": 4.0}}}, {"quantity": "the adsorption energy, in eV", "methods_and_checks": [{"for": ["HBr"], "about": "Plane-wave PAW DFT on slabs in VASP 6.6.1, with no zero-point terms. A learned potential proposed the structures, r²SCAN+rVV10 converged them, and any other method is a single point on those. Where 17 saddles from the same search were set against experiments, mostly for small molecules on silicon and metals, r²SCAN+rVV10's energy from the gas was off by 0.38 eV on average (70% of their mean size), and too low in 16. Against seven measured activation energies of eliminations from silanes, halodisilanes and germanes in the gas, r²SCAN+rVV10 with zero-point terms was off by 0.18 eV on average (8%), and missed our mark on the changes between like reactions (0.28 eV off, or about 100% of their mean size). On those molecules ωB97M-V (7%) and CCSD(T) (5%) met our marks. The highest step of one atom's removal didn't predict the measured activation energies of eight whole etches of Si and SiO₂, and missed our mark. Three of those, all by halogens or their atoms, had a stage for which no path to a stable product was found, and the other five were off by 0.8 eV on average (about 80%). These checks, and any counts of repeated searches, are from calculations in our DFT code, another code. The quickest 26 of 28 steps that were searched afresh in both codes had the same sort of outcome, though in one a search found only a part of the path. Their r²SCAN+rVV10 barriers and other energies differed by a mean 0.018 eV (under 2%), and by at most 0.05 eV but for two reaction energies (0.13 and 0.28 eV), whose searches probably found different products. The other 2 weren't compared. RPBE has no dispersion term, so can put a state that dispersion binds, as it does a large adsorbed molecule, far too high. The methods' agreement is therefore also counted without it."}, {"for": ["HCl", "HF", "H₂O"], "about": "Plane-wave PAW DFT on slabs in VASP 6.6.1, with no zero-point terms. A learned potential proposed the structures, r²SCAN+rVV10 converged them, and any other method is a single point on those. Where 17 saddles from the same search were set against experiments, mostly for small molecules on silicon and metals, r²SCAN+rVV10's energy from the gas was off by 0.38 eV on average (70% of their mean size), and too low in 16. Against seven measured activation energies of eliminations from silanes, halodisilanes and germanes in the gas, r²SCAN+rVV10 with zero-point terms was off by 0.18 eV on average (8%), and missed our mark on the changes between like reactions (0.28 eV off, or about 100% of their mean size). On those molecules ωB97M-V (7%) and CCSD(T) (5%) met our marks. The highest step of one atom's removal didn't predict the measured activation energies of eight whole etches of Si and SiO₂, and missed our mark. Three of those, all by halogens or their atoms, had a stage for which no path to a stable product was found, and the other five were off by 0.8 eV on average (about 80%). These checks, and any counts of repeated searches, are from calculations in our DFT code, another code. The quickest 26 of 28 steps that were searched afresh in both codes had the same sort of outcome, though in one a search found only a part of the path. Their r²SCAN+rVV10 barriers and other energies differed by a mean 0.018 eV (under 2%), and by at most 0.05 eV but for two reaction energies (0.13 and 0.28 eV), whose searches probably found different products. The other 2 weren't compared. RPBE has no dispersion term, so can put a state that dispersion binds, as it does a large adsorbed molecule, far too high. The methods' agreement is therefore also counted without it. A value “on a cluster” is a hybrid's on the slab, corrected to the named method on a cluster that is cut from it, and so isn't independent of that hybrid's."}], "members": [{"member": "HBr", "r²SCAN+rVV10": -0.23, "HSE06-D3(BJ)": -0.3, "rev-vdW-DF2": -0.23, "RPBE": 0.09}, {"member": "HCl", "r²SCAN+rVV10": -0.21, "HSE06-D3(BJ)": -0.26, "rev-vdW-DF2": -0.2, "RPBE": 0.1, "ωB97M-V on a cluster": -0.23}, {"member": "HF", "r²SCAN+rVV10": -0.24, "HSE06-D3(BJ)": -0.2, "rev-vdW-DF2": -0.2, "RPBE": 0.0, "ωB97M-V on a cluster": -0.19}, {"member": "H₂O", "r²SCAN+rVV10": -0.23, "HSE06-D3(BJ)": -0.21, "rev-vdW-DF2": -0.2, "RPBE": 0.07, "ωB97M-V on a cluster": -0.19}], "agreement": {"margin": 0.03, "all methods but RPBE and ωB97M-V on a cluster": {"on_each_member's_sign": {"agree": 4, "disagree": 0}, "on_each_pair's_order": {"agree": 0, "disagree": 0, "too_close_to_tell": 6}}, "all methods": {"on_each_member's_sign": {"agree": 0, "disagree": 3, "too_close_to_tell": 1}, "on_each_pair's_order": {"agree": 0, "disagree": 2, "too_close_to_tell": 4}}, "HSE06-D3(BJ) against r²SCAN+rVV10": {"on_each_member's_sign": {"agree": 4, "disagree": 0}, "on_each_pair's_order": {"agree": 0, "disagree": 0, "too_close_to_tell": 6}, "mean_difference": -0.015, "mean_absolute_difference_as_percent_of_the_mean_size": 19.8, "mean_absolute_difference_in_changes_between_members_as_percent_of_their_mean_size": null}, "rev-vdW-DF2 against r²SCAN+rVV10": {"on_each_member's_sign": {"agree": 4, "disagree": 0}, "on_each_pair's_order": {"agree": 0, "disagree": 0, "too_close_to_tell": 6}, "mean_difference": 0.02, "mean_absolute_difference_as_percent_of_the_mean_size": 8.8, "mean_absolute_difference_in_changes_between_members_as_percent_of_their_mean_size": null}, "RPBE against r²SCAN+rVV10": {"on_each_member's_sign": {"agree": 0, "disagree": 3, "too_close_to_tell": 1}, "on_each_pair's_order": {"agree": 0, "disagree": 0, "too_close_to_tell": 6}, "mean_difference": 0.292, "mean_absolute_difference_as_percent_of_the_mean_size": 128.6, "mean_absolute_difference_in_changes_between_members_as_percent_of_their_mean_size": null}, "ωB97M-V on a cluster against r²SCAN+rVV10": {"on_each_member's_sign": {"agree": 3, "disagree": 0}, "on_each_pair's_order": {"agree": 0, "disagree": 0, "too_close_to_tell": 3}, "mean_difference": 0.0233, "mean_absolute_difference_as_percent_of_the_mean_size": 16.2, "mean_absolute_difference_in_changes_between_members_as_percent_of_their_mean_size": null}}}]}